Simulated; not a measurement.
{"formula": "Sc2FeGa3", "space_group": "P6_3/mmc", "property": "electric field gradients and quadrupole couplings", "method": {"name": "r²SCAN", "program": "dft", "known_error": "In our tests on 74 crystals, none a known magnet or with a U, 83 quadrupole couplings lay typically 10% from the measured ones, but small ones can be far off, and in four salts with nearly degenerate d orbitals Fe's Mössbauer splittings were mostly 1.6 to 3 times too large."}, "notes": ["The gradients are for atoms at rest. Vzz is the tensor's principal value of largest size. A coupling is the size of eQVzz/h, for the isotope's tabulated quadrupole moment Q (Stone, IAEA, INDC(NDS)-0833, 2021).", "The gradients are those of the magnetic state, whose order, uneven filling of the orbitals or slight distortion can give a site a gradient or an asymmetry that the structure's symmetry forbids. Where it makes a site's atoms differ, the largest is given. An NQR line leaves out the hyperfine field of that order, which would split it.", "The remaining notes are on the crystal's structure and ground state.", "r²SCAN puts the magnetic metals Cr, Fe and Co too low in energy beside many of their compounds, so one that has been made can seem unstable, most of all where that element is among its competing phases.", "r²SCAN can give a metal moments that are too large, or that the real one lacks, and can choose the wrong order."], "caution": "Some of these results are doubtful; see the notes after them.", "values": {"sites": {"Sc": {"Vzz_1e21_V_per_m2": 1.66, "asymmetry": 0.14, "isotope": "45Sc", "quadrupole_coupling_size_MHz": 8.85, "highest_NQR_line_MHz": 1.89}, "Fe": {"Vzz_1e21_V_per_m2": 1.57, "asymmetry": 0.7}, "Ga": {"Vzz_1e21_V_per_m2": -7.69, "asymmetry": 0.34, "Vzz_axis": "along c", "isotope": "69Ga", "quadrupole_coupling_size_MHz": 31.8, "highest_NQR_line_MHz": 16.2}}}, "structure": {"cell": {"a": 5.259, "c": 8.262}, "sites": [["Sc", "4f", "1/3", "2/3", 0.0558], ["Fe", "2a", 0, 0, 0], ["Ga", "6h", 0.8326, 0.6652, 0.25]], "relaxed_in": "r²SCAN", "starting_structure": "a calculated one from the Alexandria database"}, "ground_state": {"method": "r²SCAN", "program": "dft", "energy_above_hull_meV_per_atom": 42, "magnetic_order": "antiferromagnetic"}, "notes_on_the_results": {"notes": ["By Löwdin's projections, Ga's p orbital along the axis of Vzz holds 1.07 electrons, and the two across it 0.78 each on average. These counts move charge from anions to cations, so they compare only between sites with like neighbours, and to about 0.03 electron. In our tests such counts followed large changes of a gradient, but not always those of about 10%.", "At Sc and Fe, a coarser mesh of k-points may change the gradient by up to a quarter, or by 0.04 × 10²¹ V/m² where it is small.", "The remaining notes are on the crystal's structure and ground state.", "In its magnetic order, a distortion strains the crystal by up to 0.6% and shifts atoms by up to 0.02 Å, which is averaged out in the structure that is given."]}, "run_times": {"this_property": ["r²SCAN single point with electric field gradients, 2 runs (24 atoms, spin-polarised): 61 s (224 k-points) and 1.8 min (480 k-points) on 16 vCPUs (AMD EPYC).", "r²SCAN single point (24 atoms, 224 k-points, spin-polarised): 73 s on 16 vCPUs (AMD EPYC).", "Together these used 65 vCPU-minutes."]}}